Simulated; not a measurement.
{"formula": "LaCoIn", "space_group": "Pnma", "property": "altermagnetism and spin splitting", "method": {"name": "r²SCAN", "program": "dft", "known_error": "Its classing of a given order agreed with a second analysis for all 137 antiferromagnets in our tests, so it is as sure as the calculated order and structure."}, "notes": ["These values belong to the calculated collinear order, which may well not be the real one, and another order would have others.", "In the calculated order, spins are opposed in all of the Co–Co pairs at 4.31 Å and in none at 4.37 Å. The real crystal's pattern can be another.", "The remaining notes are on the crystal's structure and ground state.", "r²SCAN puts the magnetic metals Cr, Fe and Co too low in energy beside many of their compounds, so one that has been made can seem unstable, most of all where that element is among its competing phases.", "r²SCAN can give a metal moments that are too large, or that the real one lacks, and can choose the wrong order."], "values": {"is_altermagnet": false, "largest_spin_moment_within_a_sphere_μB": 1.61, "best_other_order_less_best_altermagnet_meV_per_magnetic_atom": -44}, "structure": {"cell": {"a": 7.435, "b": 4.368, "c": 8.541}, "sites": [["La", "4c", 0.0364, 0.25, 0.1735], ["Co", "4c", 0.2664, 0.25, 0.8782], ["In", "4c", 0.1388, 0.25, 0.5599]], "relaxed_in": "r²SCAN", "starting_structure": "a guess, made by putting other elements into a known structure and scaling its cell"}, "ground_state": {"method": "r²SCAN", "program": "dft", "energy_above_hull_meV_per_atom": 207, "magnetic_order": "antiferromagnetic"}, "notes_on_the_results": {"notes": ["It isn't an altermagnet, since an inversion takes one spin's atoms to the other's, which makes the two spins' bands the same at every k-point. Of the orders that were searched, the best altermagnet lies 44 meV per Co higher. That compares the best order of each sort on the structure and k-points of the search's rougher runs, and so leaves out what each gains by relaxing.", "The remaining notes are on the crystal's structure and ground state.", "Another structure of this formula, one from Alexandria in space group C2/m, lies 96 meV per atom below the crystal."]}}